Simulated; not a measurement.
{"material": "amorphous SiO₂/largely crystalline HfO₂ with an oxide layer of 75% Dy and 25% Tl", "family": "dipole layers between amorphous silica and largely crystalline hafnia", "design": {"dopant": "Tl", "codopant": "Dy", "share": 75}, "added_cations_1e14_per_cm2": {"Dy": 5.44, "Tl": 1.81}, "method": "Learned potentials made this structure. NEP89 quenched the two films, and PET-MAD relaxed them, and then, with every mass set to 25 u, melted the middle of the stack at 5000 K, held it at 3200 K for 4.5 ps, cooled it to 1400 K in 9 ps and then to 100 K, and relaxed it. r²SCAN in our DFT code at 500 eV (PAW, Γ point, dipole correction) then relaxed it for up to 12 steps, towards 0.12 eV/Å. Atoms tagged 0 stayed where the potentials put them, and those tagged 2 moved as one body. The undoped stacks' and crystalline oxides' values were calculated beforehand in our DFT code, with the same PAW files. A threshold shift is the vacuum step of a blank, which is the same stack with a layer of HfO₂, less this stack's. The learned potential is poor for open 4f shells, so it melted Y in place of Dy, and only the DFT relaxation tells the two apart. There Dy is trivalent, with its 4f electrons held in the core, so their levels are left out of the gap.", "check_against_measurements": "This method missed its check: for six elements, differences between mean shifts were 0.32 V off, where 0.25 was allowed and predicting no change gives 0.44. That supports a large change's direction, and not its size. The other quantities are unchecked. Measured with Dy alone, in other stacks: about −0.25 V from a 1 nm cap, of which an unknown share reached the interface (Van Elshocht et al., Journal of Vacuum Science and Technology B 27, 209, 2009). No measured shift was compared for Tl.", "limits": "There is no silicon channel, gate metal or fixed charge, and the layer was put at the interface by hand. The potentials have no explicit long-range electrostatics. PET-MAD's energies favour large dipoles more than r²SCAN's do, so it probably exaggerates differences between layers. The slab's free faces can set its gap. The melt's height is fixed by an assumed volume for each oxide, which the added thickness mostly repeats.", "note": "This is one small glass. Its step scatters from glass to glass by 0.6 to 1.2 V, depending on the layer, so only the mean of many is a prediction. A state's shares are as our DFT code divides it among the atoms, and another division would give other shares.", "caution": "Some of these results are doubtful; see the notes after them.", "zero_of_the_shifts": "The blank only adds HfO₂ to HfO₂, which should shift nothing, yet its vacuum step lies 0.26 ± 0.05 V from that of the stack with no layer, for an unknown cause. So the zero of these shifts is unsure by about that much, and those from the blank were mostly more negative than the measured ones.", "threshold_shift_of_all_cells_V": {"mean": -0.504, "standard_error": 0.078, "cells": 124, "mean_from_the_stack_with_no_layer": -0.222}, "r2SCAN": {"vacuum_step_hafnia_less_silica_eV": -2.059, "slab_gap_eV": 3.547, "highest_filled_state_shares": {"O": 0.92, "Si": 0.03, "Hf": 0.0, "Dy": 0.02, "Tl": 0.03}, "lowest_empty_state_shares": {"O": 0.43, "Si": 0.0, "Hf": 0.09, "Dy": 0.31, "Tl": 0.16}, "threshold_shift_V": 0.363, "largest_force_left_eV_per_angstrom": 0.12, "dopants": {"Dy": {"effective_coordination_number": 4.86, "oxygen_bond_angstrom": 2.218, "share_of_its_oxygens_on_Si": 0.46, "share_of_its_oxygens_on_Hf": 0.58}, "Tl": {"effective_coordination_number": 5.2, "oxygen_bond_angstrom": 2.798, "share_of_its_oxygens_on_Si": 0.5, "share_of_its_oxygens_on_Hf": 0.5}}, "Si_O_Si_bridges": 43, "oxygens_on_one_Si": 10, "O_O_bonds": 0}, "structure_from_the_learned_potentials": {"cell_angstrom": [10.5, 10.5, 29.0], "elements": "O O O O O Si Si O O O O O O O Si O O Si O O O Si Si Si Si O O Si O O O Si O Si O O O O O O O Si O O O Si O Si O O Si Si O O Si O Si O O Si Si O O O Si O Si O O Si O Si O O O O Hf Hf O Hf Hf O O O O O O O O Hf O O Hf Hf O Hf O Hf Hf O O O Hf O Hf Hf O Hf O Hf O O O O Hf O Hf Hf O Hf O Hf O Hf O O O O O O O O O O O O O O O Hf Hf Hf O O Dy Tl O Dy O O O O Dy Tl Dy O Dy O O Dy O O", "tags": "000100001100000111100001011101001111100100100110101111101101001110011110211212212211111222212122211111211222112122121222111211122212112221212112111111111111111111", "positions_angstrom": [[8.595, 2.858, 5.063], [7.49, 2.323, 7.373], [4.572, 2.184, 7.657], [3.609, 5.398, 9.71], [8.938, 7.068, 8.314], [7.246, 3.088, 5.964], [4.482, 1.883, 6.068], [7.182, 4.684, 6.246], [6.356, 4.151, 10.711], [5.328, 9.724, 9.49], [0.291, 10.341, 7.727], [3.583, 8.041, 5.611], [9.866, 8.601, 6.021], [5.073, 6.066, 6.175], [10.054, 2.414, 5.665], [8.686, 3.793, 11.898], [1.272, 4.347, 11.669], [3.84, 1.918, 9.157], [2.637, 6.46, 11.81], [5.875, 2.416, 5.384], [7.478, 7.368, 6.213], [3.532, 6.531, 6.215], [8.811, 2.454, 8.295], [6.374, 9.488, 10.733], [6.568, 6.095, 6.75], [8.589, 3.705, 9.268], [3.402, 8.154, 10.072], [2.41, 3.21, 11.368], [2.935, 6.519, 7.736], [2.674, 2.95, 9.762], [10.207, 0.818, 5.327], [3.209, 9.513, 6.199], [3.126, 0.503, 9.506], [10.414, 8.758, 11.487], [1.236, 9.692, 11.795], [2.026, 1.818, 12.074], [9.132, 1.189, 9.246], [2.65, 5.409, 5.401], [6.499, 6.269, 8.371], [5.049, 2.065, 10.198], [4.184, 0.282, 5.823], [2.167, 3.931, 5.942], [1.073, 5.743, 9.542], [8.343, 9.506, 7.84], [10.048, 2.59, 7.275], [7.664, 6.917, 9.349], [6.041, 2.336, 12.595], [9.527, 10.202, 8.737], [8.21, 5.947, 10.506], [0.786, 3.398, 5.239], [3.85, 6.709, 10.688], [1.133, 0.579, 12.677], [9.927, 9.264, 10.003], [5.165, 6.574, 11.546], [1.222, 5.925, 11.167], [2.064, 4.099, 7.577], [3.753, 9.513, 9.266], [7.378, 0.182, 10.878], [1.741, 9.798, 5.603], [7.967, 4.37, 10.62], [8.673, 8.107, 7.045], [3.147, 9.31, 7.801], [0.188, 7.11, 11.519], [5.607, 9.293, 12.173], [5.639, 9.233, 13.819], [3.262, 2.797, 5.538], [2.335, 5.307, 8.647], [7.18, 8.175, 10.191], [2.579, 9.899, 19.548], [5.337, 3.102, 11.39], [9.356, 8.904, 12.682], [0.245, 10.005, 6.137], [3.916, 2.69, 23.87], [7.159, 4.675, 19.032], [2.908, 5.823, 15.217], [1.474, 2.689, 23.931], [6.26, 2.809, 18.385], [2.624, 4.439, 23.505], [9.124, 7.938, 21.917], [9.296, 0.841, 19.796], [0.035, 6.188, 22.407], [9.165, 9.694, 23.867], [4.92, 6.211, 20.114], [2.604, 2.562, 19.624], [6.332, 4.763, 13.998], [4.955, 9.672, 20.331], [5.079, 5.995, 16.53], [9.164, 2.693, 23.869], [6.723, 2.691, 23.924], [2.623, 0.939, 23.504], [6.404, 0.941, 22.106], [7.164, 9.084, 14.375], [7.87, 4.44, 23.498], [3.507, 4.402, 19.839], [1.474, 9.687, 23.93], [0.037, 2.69, 22.401], [9.126, 0.947, 21.913], [1.201, 9.534, 18.172], [3.965, 0.947, 19.806], [4.885, 8.033, 18.149], [2.313, 7.657, 18.161], [4.414, 3.027, 15.104], [2.623, 7.938, 23.507], [0.04, 0.761, 18.126], [0.952, 6.223, 18.769], [5.285, 6.191, 22.397], [6.399, 4.441, 22.107], [7.87, 7.94, 23.499], [4.993, 1.205, 18.131], [6.382, 2.913, 14.607], [3.876, 0.941, 21.919], [10.314, 7.971, 18.23], [6.723, 6.191, 23.922], [3.916, 9.693, 23.876], [8.926, 8.139, 19.745], [3.875, 7.945, 21.92], [3.706, 8.05, 19.777], [7.873, 0.941, 23.496], [1.152, 0.94, 22.115], [0.039, 9.688, 22.4], [10.166, 4.6, 18.249], [8.951, 4.26, 19.785], [2.275, 4.803, 18.08], [5.286, 2.69, 22.398], [10.311, 2.717, 20.265], [7.58, 7.289, 18.617], [5.095, 2.726, 20.315], [1.15, 4.441, 22.119], [1.476, 6.188, 23.937], [3.919, 6.191, 23.873], [7.982, 9.899, 19.479], [6.724, 9.692, 23.925], [2.231, 2.745, 16.422], [9.97, 6.194, 20.249], [9.121, 4.447, 21.914], [3.872, 4.445, 21.917], [9.165, 6.19, 23.878], [8.023, 2.333, 19.274], [1.152, 7.935, 22.118], [3.552, 4.357, 16.38], [5.285, 9.692, 22.401], [5.962, 6.202, 18.311], [2.324, 6.146, 20.233], [6.401, 7.942, 22.108], [4.527, 5.827, 13.473], [6.642, 9.825, 17.3], [3.893, 3.732, 11.958], [3.172, 1.002, 15.378], [1.551, 0.306, 14.198], [4.888, 10.455, 14.586], [4.724, 4.216, 18.208], [7.881, 1.506, 14.227], [9.001, 10.199, 14.347], [8.26, 6.478, 13.327], [8.21, 1.709, 12.022], [10.079, 0.987, 12.748], [3.679, 7.751, 16.214], [4.772, 7.888, 14.276], [2.408, 9.794, 16.644], [1.011, 2.824, 18.138], [10.432, 9.635, 20.282], [6.857, 2.934, 16.561]]}, "structure_after_r2SCAN": {"cell_angstrom": [10.5, 10.5, 29.0], "elements": "O O O O O Si Si O O O O O O O Si O O Si O O O Si Si Si Si O O Si O O O Si O Si O O O O O O O Si O O O Si O Si O O Si Si O O Si O Si O O Si Si O O O Si O Si O O Si O Si O O O O Hf Hf O Hf Hf O O O O O O O O Hf O O Hf Hf O Hf O Hf Hf O O O Hf O Hf Hf O Hf O Hf O O O O Hf O Hf Hf O Hf O Hf O Hf O O O O O O O O O O O O O O O Hf Hf Hf O O Dy Tl O Dy O O O O Dy Tl Dy O Dy O O Dy O O", "tags": "000100001100000111100001011101001111100100100110101111101101001110011110211212212211111222212122211111211222112122121222111211122212112221212112111111111111111111", "positions_angstrom": [[8.595, 2.858, 5.063], [7.49, 2.323, 7.373], [4.572, 2.184, 7.657], [3.6, 5.371, 9.715], [8.938, 7.068, 8.314], [7.246, 3.088, 5.964], [4.482, 1.883, 6.068], [7.182, 4.684, 6.246], [6.403, 4.074, 10.782], [5.324, 9.635, 9.55], [0.291, 10.341, 7.727], [3.583, 8.041, 5.611], [9.866, 8.601, 6.021], [5.073, 6.066, 6.175], [10.054, 2.414, 5.665], [8.76, 3.77, 11.906], [1.324, 4.264, 11.686], [3.868, 1.875, 9.153], [2.651, 6.393, 11.838], [5.875, 2.416, 5.384], [7.478, 7.368, 6.213], [3.532, 6.531, 6.215], [8.811, 2.454, 8.295], [6.402, 9.422, 10.769], [6.568, 6.095, 6.75], [8.595, 3.697, 9.273], [3.37, 8.103, 10.082], [2.464, 3.13, 11.377], [2.935, 6.519, 7.736], [2.708, 2.898, 9.774], [10.207, 0.818, 5.327], [3.209, 9.513, 6.199], [3.158, 0.464, 9.526], [10.463, 8.694, 11.44], [1.31, 9.602, 11.736], [2.111, 1.727, 12.088], [9.125, 1.187, 9.254], [2.65, 5.409, 5.401], [6.499, 6.269, 8.371], [5.095, 2.009, 10.175], [4.184, 0.282, 5.823], [2.167, 3.931, 5.942], [1.07, 5.673, 9.559], [8.343, 9.506, 7.84], [10.048, 2.59, 7.275], [7.674, 6.887, 9.352], [6.091, 2.187, 12.588], [9.527, 10.202, 8.737], [8.212, 5.912, 10.512], [0.786, 3.398, 5.239], [3.848, 6.67, 10.707], [1.21, 0.473, 12.641], [9.945, 9.258, 9.993], [5.17, 6.515, 11.548], [1.251, 5.843, 11.179], [2.064, 4.099, 7.577], [3.753, 9.462, 9.278], [7.384, 0.138, 10.877], [1.741, 9.798, 5.603], [8.003, 4.338, 10.642], [8.673, 8.107, 7.045], [3.147, 9.31, 7.801], [0.221, 7.047, 11.49], [5.688, 9.175, 12.23], [5.772, 9.042, 13.864], [3.262, 2.797, 5.538], [2.335, 5.307, 8.647], [7.222, 8.137, 10.21], [2.707, 9.537, 19.538], [5.389, 2.987, 11.402], [9.434, 8.82, 12.66], [0.245, 10.005, 6.137], [3.996, 2.302, 23.902], [7.264, 4.281, 19.089], [3.047, 5.545, 15.236], [1.554, 2.301, 23.963], [6.38, 2.43, 18.379], [2.704, 4.051, 23.537], [9.204, 7.55, 21.948], [9.412, 0.452, 19.816], [0.115, 5.8, 22.438], [9.245, 9.306, 23.899], [5.032, 5.824, 20.151], [2.718, 2.173, 19.625], [6.405, 4.574, 14.02], [5.056, 9.287, 20.369], [5.192, 5.644, 16.576], [9.244, 2.305, 23.901], [6.803, 2.303, 23.956], [2.703, 0.55, 23.536], [6.484, 0.553, 22.138], [7.309, 8.926, 14.388], [7.95, 4.052, 23.53], [3.624, 4.01, 19.855], [1.554, 9.299, 23.961], [0.117, 2.302, 22.432], [9.206, 0.559, 21.945], [1.326, 9.15, 18.184], [4.091, 0.571, 19.831], [5.011, 7.656, 18.195], [2.44, 7.287, 18.199], [4.503, 2.73, 15.114], [2.703, 7.549, 23.538], [0.167, 0.372, 18.154], [1.077, 5.841, 18.808], [5.365, 5.803, 22.428], [6.48, 4.053, 22.139], [7.95, 7.552, 23.53], [5.131, 0.808, 18.162], [6.453, 2.717, 14.596], [3.956, 0.553, 21.951], [10.437, 7.587, 18.264], [6.804, 5.803, 23.954], [3.997, 9.305, 23.908], [9.046, 7.752, 19.77], [3.955, 7.556, 21.952], [3.826, 7.677, 19.804], [7.953, 0.553, 23.528], [1.232, 0.552, 22.147], [0.119, 9.3, 22.432], [10.286, 4.218, 18.283], [9.067, 3.87, 19.808], [2.398, 4.432, 18.112], [5.366, 2.302, 22.43], [10.413, 2.327, 20.302], [7.709, 6.886, 18.647], [5.199, 2.35, 20.341], [1.23, 4.053, 22.151], [1.556, 5.8, 23.969], [3.999, 5.803, 23.905], [8.104, 9.505, 19.515], [6.804, 9.303, 23.956], [2.359, 2.408, 16.458], [10.085, 5.804, 20.287], [9.201, 4.058, 21.946], [3.952, 4.056, 21.948], [9.245, 5.802, 23.91], [8.152, 1.942, 19.25], [1.232, 7.547, 22.15], [3.667, 4.044, 16.386], [5.365, 9.303, 22.433], [6.082, 5.817, 18.351], [2.425, 5.754, 20.274], [6.481, 7.554, 22.14], [4.626, 5.652, 13.446], [6.76, 9.417, 17.316], [3.953, 3.636, 11.978], [3.243, 0.689, 15.388], [1.603, 0.136, 14.16], [5.028, 10.245, 14.66], [4.838, 3.837, 18.221], [7.981, 1.382, 14.163], [9.112, 10.097, 14.302], [8.429, 6.292, 13.365], [8.301, 1.654, 11.974], [10.162, 0.9, 12.699], [3.821, 7.417, 16.25], [4.944, 7.669, 14.336], [2.492, 9.432, 16.626], [1.119, 2.445, 18.149], [10.549, 9.25, 20.316], [6.954, 2.651, 16.564]]}, "notes_on_the_results": {"known_limit": "Where our DFT code holds a lanthanide's 4f shell in the core, it uses pslibrary's PAW files with an added f projector. That projector was set by agreement with VASP, so a repeat in VASP isn't wholly independent. "}, "run_times": ["melt and quench of 2 cells with the learned potential PET-MAD, 64 runs (162 atoms): 2,609 to 7,715 s each on 4 vCPUs (AMD EPYC, Intel Xeon).", "r²SCAN relaxation in our DFT code, 124 runs (162 atoms): 99 to 851 s each on 16 vCPUs (AMD EPYC, Intel Xeon).", "HSE06 single point in our DFT code, 4 runs (162 atoms): 441 to 795 s each on 16 vCPUs (AMD EPYC, Intel Xeon)."]}